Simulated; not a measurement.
{"formula": "K2SO4", "space_group": "Pnma", "property": "the electronic and static permittivities, Born charges and optical vibrations at Γ", "method": {"name": "the dielectric response, starting from the crystal as relaxed in r²SCAN0", "program": "our DFT code", "run_in": "r²SCAN0", "as_run": ["Our DFT code calculated the response to a field and the vibrations at Γ by perturbation theory in r²SCAN0, for the relaxed crystal. The force constants come from a coarser k-mesh than usual, and are corrected by the change that r²SCAN shows between the two."], "by_quantity": ["birefringence: r²SCAN0, of the electrons alone, at long wavelengths; in size", "refractive index: r²SCAN0, of the electrons alone, at long wavelengths"], "in_general": "Perturbation theory gives the electronic permittivity and, except in most magnets, the Born charges. Where it can't take the ground state's functional, another stands in. Harmonic vibrations give the ions' part. Against measurements, r²SCAN's electronic permittivity was typically 5% off (HSE06's 2%), at worst 31% high or 66% low, and the top frequency 3%. Across 120 crystals, r²SCAN's static permittivity was typically 4% off below 20, and 21% above. Our DFT code gives the electrons' response and force constants. A repeat uses VASP. Our own scripts take slopes where runs give only forces or Berry phases, impose symmetry and sum rules, find the modes, and apply Gonze and Lee's formulas."}, "notes": ["Our DFT code calculated the response to a field and the vibrations at Γ by perturbation theory in r²SCAN0, for the relaxed crystal. The force constants come from a coarser k-mesh than usual, and are corrected by the change that r²SCAN shows between the two."], "structure": {"cell": {"a": 7.42, "b": 5.723, "c": 10.002}, "sites": [["K", "4c", 0.0106, 0.25, 0.2023], ["K", "4c", 0.3286, 0.25, 0.9108], ["S", "4c", 0.2677, 0.25, 0.5799], ["O", "4c", 0.2015, 0.25, 0.4409], ["O", "4c", 0.4648, 0.25, 0.5827], ["O", "8d", 0.1989, 0.0403, 0.6479]], "relaxed_in": "r²SCAN0", "starting_structure": "a measured one from the Crystallography Open Database"}, "values": {"electronic_permittivity": 2.19, "static_permittivity": 6.1, "refractive_index": 1.481, "birefringence": 0.005, "lowest_optical_vibration_at_Γ_in_cm⁻¹": 43, "highest_vibration_at_Γ_without_the_longitudinal_shift_in_cm⁻¹": 1218, "highest_vibration_at_Γ_with_the_longitudinal_shift_in_cm⁻¹": 1244}, "notes_on_the_results": {"notes": ["Electronic permittivity ε∞, with the ions held: 2.20 along a, 2.19 along b and 2.19 along c, with a mean of 2.19. Well below the gap and above the vibrations, the mean gives a refractive index of 1.481, and the birefringence is 0.005.", "Born charges in e, as means over directions: K1 +1.23, K2 +1.19, S +3.32, O1 −1.45 (principal values −2.17, −1.09 and −1.08), O2 −1.41 (principal values −2.19, −1.02 and −1.00), O3 −1.44 (principal values −2.19, −1.08 and −1.05).", "Static permittivity, with the ions free and the cell held: 5.25 along a, 6.84 along b and 6.18 along c, with a mean of 6.09. Of the 3.90 that the ions add to the mean, 0.61 comes from the vibration at 151 cm⁻¹ (kinetic energy 51% K and 42% O), 0.52 from that at 83 cm⁻¹ (85% O and 13% K) and 0.43 from that at 114 cm⁻¹ (48% K and 47% O). The polar vibrations' mean frequency, weighted by what each adds and taken over inverse squares, is 131 cm⁻¹.", "Optical vibrations at Γ, without the longitudinal shift, run from 43 to 1218 cm⁻¹, and number 81. The lowest one's kinetic energy is 65% O, 24% K and 11% S, and the highest one's 55% O and 45% S. With the field that a long polar wave brings, the highest frequency in any direction is 1244 cm⁻¹."]}, "run_times": {"this_calculation": ["Our DFT code, r²SCAN0 DFPT Γ-point phonons with their ground state (28 atoms, 12 k-points): 27 min on 32 vCPUs (Intel Xeon).", "Our DFT code, r²SCAN DFPT Γ-point phonons with their ground state, 2 runs (28 atoms): 2.8 min (12 k-points) and 5.0 min (24 k-points) on 16 vCPUs (AMD EPYC).", "Our DFT code, r²SCAN0 single point (28 atoms, 8 k-points): 50 s on 16 vCPUs (Intel Xeon).", "Our DFT code, r²SCAN0 DFPT permittivity and Born charges with their ground state (28 atoms, 8 k-points): 6.3 min on 16 vCPUs (AMD EPYC).", "Together these used 18 vCPU-hours."]}}